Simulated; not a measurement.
{"molecule": "SiH(CF3)", "what": "The cross section and rate for the ionisation of hydrido(trifluoromethyl)silicon by electrons, with its polarisability, in the gas", "formula": "CHF3Si", "ligands": {"CF3": "trifluoromethyl"}, "about": "Each species is calculated as one molecule in vacuum, in its lowest form found. Molecules are chosen to fill series, and some have never been made.", "series": ["The ions of MH(CF3), in the gas", "The ions of Si(CF3)X, in the gas", "The ions of SiHX, in the gas", "The ions of SiHₙ(CF3), in the gas", "The ions of SiH₂₋ₙ(CF3)ₙ, in the gas"], "method": {"structure": "The lowest form found of the neutral, a singlet, from starts that the learned potential OrbMol-v2 proposed. It was relaxed in ωB97X-D3(BJ), in PySCF.", "cross_section": "The binary-encounter-Bethe (BEB) model of Kim and Rudd (Phys. Rev. A 50, 3954), a formula with no fitted constant, on the binding and kinetic energies of Hartree–Fock orbitals from PySCF 2.15.1. Those are in def2-TZVP. The level with the largest share (95%) of the orbital that ωB97X-D3(BJ)'s ion lacks is moved to ωB97M-V's vertical ionisation energy, as is any that lies above that, and the others keep Hartree–Fock's energies, which are often too deep. The rates depend strongly on those levels, so they're rougher than the peak. It's the total over all the ions that a collision gives, but leaves out excitation followed by autoionisation. Orbitals of like energies are listed together. Atoms beyond Ne have that basis uncontracted, and SBKJC core potentials, after Huo and Kim (Chem. Phys. Lett. 319, 576). Ionisation from those cores is left out.", "on_G₀W₀'s_levels": "The same sum, on ωB97X-D3(BJ)'s orbitals in that basis, with their binding energies from PySCF's G₀W₀ (density-fitted, by analytic continuation), and with no level moved. Each estimates a band of the photoelectron spectrum, without spin–orbit coupling, though beyond about 20 eV a real band often breaks up into satellites. Levels that DFT puts deeper than 40 eV only keep DFT's energies, and are marked so. A level's make-up is Löwdin's, in the free atoms' orbitals.", "dipole_and_polarisability": "ωB97M-V without its VV10 term, in PySCF, with all electrons in x2c-TZVPPall and diffuse functions. The polarisability is the electronic part alone, from the dipole in small static fields."}, "checks_against_measurements": ["On 13 measured peak cross sections of main-group molecules (etchants, CO2 and halides of Si, Ga, Ge and Sn), BEB on Hartree–Fock's levels is off by a mean of 1.54 Å² (20.6%), and it misses the limits that were set beforehand (20% in values, 50% in their differences, and 85% of those with the right sign). Its mean signed error is -9.8%, and its largest is 3.71 Å². Its differences between related molecules are 38% off, and 10 of the 11 that are clearly not zero have the right sign. On those 13, BEB on G₀W₀'s levels is off by 22.7%, and misses the limits too. On 7 more (alcohols, oxides of nitrogen and C2H2), which are too few to judge, the two are off by 12.5% and 20.6%, or 16.1% and 19.5% with a rough value for SiMe4.", "The rates, and the cross sections away from the peak, aren't checked.", "On 240 measured photoelectron bands up to 20 eV, of 50 small closed-shell molecules with no metal (matched in order), G₀W₀ is off by a mean of 0.24 eV (1.6%) and at most 1.0 eV, which passes the limit of 3% that was set beforehand. On 58 measured first bands of closed shells, many with heavy atoms, G₀W₀ is off by a mean of 0.15 eV (1.3%) and at most 0.5 eV, which passes the limit of 3% that was set beforehand. Radicals' aren't checked.", "On 16 measured polarisabilities (of hydrides, halides, three metallocenes and OsO4), ωB97M-V is off by a mean of 0.31 Å³ (3.6%), which passes the limit of 6% that was set beforehand, as do its trends. It had no case like this one, so this counts as unchecked."], "vertical_ionisation_energy_eV": {"ωB97M-V": 10.04, "PBE0-D3(BJ)": 9.89, "r²SCAN-D4": 9.75, "B2GP-PLYP-D3(BJ)": 10.0, "CCSD(T)": 10.18}, "Hartree–Fock_orbitals_[binding_eV,kinetic_eV,electrons]": [[10.1, 18.0, 2, "moved to the ionisation energy"], [13.2, 41.4, 2], [17.5, 94.2, 2], [17.8, 63.9, 4], [17.9, 90.6, 2], [19.1, 84.5, 4], [21.9, 75.3, 4], [22.4, 53.8, 2], [26.2, 74.7, 2], [44.1, 105.4, 4], [46.6, 91.8, 2], [312.3, 436.5, 2], [716.5, 1013.4, 6]], "BEB_cross_section_Å²": {"12 eV": 0.352, "15 eV": 0.949, "20 eV": 2.01, "30 eV": 4.27, "50 eV": 6.52, "70 eV": 7.32, "100 eV": 7.52, "200 eV": 6.52, "500 eV": 4.14, "1000 eV": 2.6}, "its_peak": {"eV": 94, "Å²": 7.53}, "BEB_rate_coefficient_for_Maxwellian_electrons_m³_per_s": {"kT = 2 eV": {"value": 1.6e-16, "with_the_methods'_highest_and_lowest_ionisation_energies": [1.5e-16, 2e-16]}, "kT = 3 eV": {"value": 1.3e-15, "with_the_methods'_highest_and_lowest_ionisation_energies": [1.2e-15, 1.4e-15]}, "kT = 5 eV": {"value": 8e-15, "with_the_methods'_highest_and_lowest_ionisation_energies": [7.8e-15, 8.6e-15]}, "kT = 10 eV": {"value": 4.4e-14, "with_the_methods'_highest_and_lowest_ionisation_energies": [4.3e-14, 4.5e-14]}}, "on_G₀W₀'s_levels": {"G₀W₀_levels_[binding_eV,kinetic_eV,electrons,make-up]": [[10.2, 22.9, 2, "52% Si 3p, 25% Si 3s"], [12.4, 46.1, 2, "30% F 2p, 24% Si 3p"], [15.1, 96.2, 2, "100% F 2p"], [15.7, 90.8, 4, "98% F 2p"], [16.5, 41.7, 2, "40% F 2p, 32% Si 3s"], [16.7, 84.3, 4, "98% F 2p"], [19.9, 76.8, 4, "75% F 2p"], [20.0, 45.1, 2, "41% F 2p, 31% C 2p"], [23.3, 76.8, 2, "50% F 2p, 22% C 2s"], [37.8, 105.9, 4, "83% F 2s"], [40.2, 90.2, 2, "69% F 2s"], [285.8, 435.9, 2, "100% C 1s", "DFT's"], [674.6, 1012.8, 6, "100% F 1s", "DFT's"]], "BEB_cross_section_Å²": {"12 eV": 0.278, "15 eV": 0.882, "20 eV": 2.29, "30 eV": 4.98, "50 eV": 7.52, "70 eV": 8.39, "100 eV": 8.58, "200 eV": 7.38, "500 eV": 4.66, "1000 eV": 2.92}, "its_peak": {"eV": 92, "Å²": 8.59}, "BEB_rate_coefficient_for_Maxwellian_electrons_m³_per_s": {"kT = 2 eV": 1.5e-16, "kT = 3 eV": 1.3e-15, "kT = 5 eV": 8.7e-15, "kT = 10 eV": 5e-14}, "agreement": "Its first level, at 10.20 eV, is 2% above ωB97M-V's vertical ionisation energy. Its peak is 14% above that on Hartree–Fock's levels, and its rate at kT = 3 eV is within 1% of theirs."}, "in_ωB97M-V": {"dipole_moment_D": 2.18, "mean_polarisability_Å³": 7.04}, "atoms_in_ωB97X-D3(BJ)_Å": "Si 0.000 0.000 0.000; H 0.948 -0.247 -1.153; F 2.340 1.187 0.847; C 1.074 1.560 0.533; F 1.156 2.479 -0.461; F 0.591 2.213 1.615", "run_times": ["ωB97X-D3(BJ) relaxations of a neutral species, with its vibrations, and its single points in four functionals and with spin–orbit coupling, and its ions at that structure, its Hartree–Fock orbitals and its dipole in small fields, in PySCF (6 atoms): 345 s on 4 vCPUs (AMD EPYC).", "ωB97X-D3(BJ) single points of a neutral and its cation, with the neutral's Hartree–Fock orbitals and G0W0 levels, in PySCF (6 atoms): 39 s on 4 vCPUs (AMD EPYC)."]}